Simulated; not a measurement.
{"formula": "HfTaCr", "space_group": "Imma", "property": "magnetic moments under pressure", "method": {"name": "r²SCAN, from cells of slightly less and more volume with the shape and atoms relaxed, at 0 K", "program": "dft", "known_error": "In our tests of r²SCAN on three strongly magnetic metals, the net moment's fall with pressure was within 12% of the measured one in two of them, but three times too small in YFe₂, and in 29 crystals whose d ln m/d ln V was 1 or more, another meta-GGA found no magnetic order in half, and typically differed by a factor of two in the rest."}, "notes": ["r²SCAN can give V, Cr or Mn moments that are too large, or that the real metal lacks, and may then make it far too soft. In one test, on ten metals in which a third or more of the atoms were of those elements and had at least 1 μB, three bulk moduli were 24 to 43% below the measured ones, and the rest within 18%.", "The values leave out spin–orbit coupling.", "The remaining notes are on the crystal's structure and ground state.", "r²SCAN puts the magnetic metals Cr, Fe and Co too low in energy beside many of their compounds, so one that has been made can seem unstable, most of all where that element is among its competing phases.", "r²SCAN can give a metal moments that are too large, or that the real one lacks, and can choose the wrong order."], "structure": {"cell": {"a": 5.233, "b": 5.535, "c": 7.397}, "sites": [["Hf", "4e", 0, 0.25, 0.6243], ["Ta", "4a", 0, 0, 0], ["Cr", "4c", 0.25, 0.25, 0.25]], "relaxed_in": "r²SCAN", "starting_structure": "a guess, made by putting other elements into a structure that a learned potential had relaxed, and scaling its cell"}, "values": {"log_moment_slope_with_log_volume": 3.47, "hydrostatic_bulk_modulus_GPa": 125}, "ground_state": {"method": "r²SCAN", "program": "dft", "energy_above_hull_meV_per_atom": 65, "magnetic_order": "antiferromagnetic"}, "notes_on_the_results": {"notes": ["With 2% less and more volume (steps of 0.02 in ln V), and the shape and atoms relaxed, in the same magnetic order, the pressure changes by +2.55 and −2.43 GPa, which is a bulk modulus of 125 GPa. Each 1% of volume changes a by 0.30%, b by 0.20% and c by 0.51%.", "The integral of the spin density's size, which is 0.93 μB per atom, changes by −7.37% when squeezed and by +6.53% when stretched, so d ln m/d ln V is 3.47."]}, "run_times": {"this_property": ["r²SCAN relaxation in a fixed cell, 8 runs (6 atoms, 800 k-points, spin-polarised): from 17 s to 37 s (both of those: 2 steps) on 16 vCPUs, summing to 3.9 min."]}}